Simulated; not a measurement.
{"material": "amorphous SiO₂/largely crystalline HfO₂ with an oxide layer of 50% Hg and 50% Lu", "family": "dipole layers between amorphous silica and largely crystalline hafnia", "design": {"dopant": "Lu", "codopant": "Hg", "share": 50}, "added_cations_1e14_per_cm2": {"Hg": 3.63, "Lu": 3.63}, "method": "Learned potentials made this structure. NEP89 quenched the two films, and PET-MAD relaxed them, and then, with every mass set to 25 u, melted the middle of the stack at 5000 K, held it at 3200 K for 4.5 ps, cooled it to 1400 K in 9 ps and then to 100 K, and relaxed it. r²SCAN at 500 eV (PAW, Γ point, dipole correction) then relaxed it for up to 12 steps, towards 0.12 eV/Å. Atoms tagged 0 stayed where the potentials put them, and those tagged 2 moved as one body. The undoped stacks' and crystalline oxides' values were calculated beforehand in the DFT code, with the same PAW files. A threshold shift is the vacuum step of a blank, which is the same stack with a layer of HfO₂, less this stack's.", "check_against_measurements": "This method missed its check: for six elements, differences between mean shifts were 0.32 V off, where 0.25 was allowed and predicting no change gives 0.44. That supports a large change's direction, and not its size. The other quantities are unchecked. No measured shift was compared for Hg. No measured shift was compared for Lu.", "limits": "There is no silicon channel, gate metal or fixed charge, and the layer was put at the interface by hand. The potentials have no explicit long-range electrostatics. PET-MAD's energies favour large dipoles more than r²SCAN's do, so it probably exaggerates differences between layers. The slab's free faces can set its gap. The melt's height is fixed by an assumed volume for each oxide, which the added thickness mostly repeats.", "note": "This is one small glass. Its step scatters from glass to glass by 0.6 to 1.2 V, depending on the layer, so only the mean of many is a prediction. A state's shares are as the DFT code divides it among the atoms, and another division would give other shares.", "zero_of_the_shifts": "The blank only adds HfO₂ to HfO₂, which should shift nothing, yet its vacuum step lies 0.26 ± 0.05 V from that of the stack with no layer, for an unknown cause. So the zero of these shifts is unsure by about that much, and those from the blank were mostly more negative than the measured ones.", "r2SCAN": {"vacuum_step_hafnia_less_silica_eV": 0.036, "slab_gap_eV": 0.73, "highest_filled_state_shares": {"Si": 0.0, "O": 0.95, "Hf": 0.05, "Hg": 0.0, "Lu": 0.0}, "lowest_empty_state_shares": {"Si": 0.01, "O": 0.5, "Hf": 0.02, "Hg": 0.47, "Lu": 0.01}, "threshold_shift_V": -0.432, "largest_force_left_eV_per_angstrom": 1.472, "dopants": {"Hg": {"effective_coordination_number": 2.34, "oxygen_bond_angstrom": 2.097, "share_of_its_oxygens_on_Si": 0.56, "share_of_its_oxygens_on_Hf": 0.44}, "Lu": {"effective_coordination_number": 4.82, "oxygen_bond_angstrom": 2.202, "share_of_its_oxygens_on_Si": 0.63, "share_of_its_oxygens_on_Hf": 0.42}}, "Si_O_Si_bridges": 39, "oxygens_on_one_Si": 18, "O_O_bonds": 0}, "structure_from_the_learned_potentials": {"cell_angstrom": [10.5, 10.5, 30.0], "elements": "Si O O Si Si Si Si O O Si Si O Si O O O O O O Si O O Si O O O O Si O Si O Si O O O O O O Si O O O Si O Si O Si Si O Si O Si Si O O Si O O O O O O O Si O Si O O O O O O O O O O Hf O O O O O O Hf Hf O Hf Hf Hf Hf O Hf O O Hf Hf Hf O O O O O O Hf Hf O O O O O O O Hf O O Hf O O O O O Hf O Hf O O O O O O O Hf O Hf O Hf Hf O O O Hf O Hf Hf O O Hg Hg Lu O Lu O O Lu O Hg O Lu O O Hg O", "tags": "111001111100101010001101100110101000101010111000011100101001101101110101111211211211111112111211211121221121112122111221211122121221121121112211111111111111111111", "positions_angstrom": [[0.674, 4.246, 12.928], [5.354, 6.107, 11.467], [7.974, 6.916, 11.75], [3.596, 3.694, 6.581], [5.059, 10.08, 8.401], [5.974, 4.304, 14.138], [8.761, 4.348, 14.732], [0.529, 2.684, 12.634], [6.165, 3.246, 12.912], [4.471, 7.331, 16.147], [6.963, 6.134, 8.169], [6.933, 4.547, 8.459], [1.721, 8.688, 11.93], [4.485, 0.013, 5.191], [4.526, 4.946, 13.903], [4.47, 0.942, 7.705], [5.662, 0.714, 14.813], [0.477, 1.61, 7.848], [4.698, 9.013, 7.253], [1.615, 8.083, 7.04], [1.033, 7.718, 10.822], [10.328, 5.967, 9.286], [4.222, 6.594, 6.534], [9.308, 4.822, 16.161], [8.092, 3.55, 10.841], [10.227, 4.294, 7.19], [6.672, 10.283, 8.568], [4.653, 9.463, 11.321], [1.676, 7.92, 13.391], [5.058, 1.201, 6.188], [7.719, 1.288, 12.405], [3.952, 9.093, 5.79], [10.152, 10.338, 9.665], [4.401, 7.62, 5.254], [2.312, 8.982, 5.831], [0.42, 6.954, 6.968], [2.581, 5.824, 9.783], [8.428, 6.353, 7.466], [2.985, 4.187, 9.435], [5.656, 6.439, 7.277], [6.024, 8.645, 11.406], [4.059, 3.789, 8.129], [4.406, 0.661, 13.797], [1.992, 4.568, 13.819], [7.254, 3.271, 9.421], [4.502, 2.638, 5.737], [7.608, 0.792, 7.669], [0.862, 3.185, 7.665], [8.03, 2.126, 8.54], [6.532, 7.107, 11.082], [3.47, 1.981, 13.81], [1.041, 6.172, 10.318], [9.959, 5.845, 7.707], [2.048, 3.235, 6.565], [3.348, 8.57, 11.68], [10.395, 0.1, 8.102], [6.836, 7.049, 9.468], [1.39, 3.783, 9.092], [3.802, 5.15, 5.933], [4.349, 9.883, 9.794], [0.97, 5.235, 11.638], [8.996, 0.065, 7.24], [8.434, 2.785, 14.652], [2.612, 8.591, 14.585], [0.916, 9.347, 7.841], [6.998, 2.608, 11.717], [6.122, 2.427, 10.308], [7.337, 9.506, 15.852], [6.688, 1.162, 6.353], [3.522, 3.733, 10.848], [2.917, 7.122, 7.449], [7.373, 5.13, 14.289], [4.048, 3.332, 17.409], [3.539, 10.023, 20.685], [8.942, 9.263, 20.144], [6.774, 0.172, 24.809], [5.415, 4.832, 17.294], [9.901, 0.464, 15.17], [8.704, 5.949, 23.169], [7.128, 4.232, 17.979], [4.515, 8.805, 16.724], [9.968, 3.908, 22.428], [9.847, 2.446, 17.801], [7.8, 2.441, 18.701], [2.213, 6.14, 18.503], [2.164, 1.019, 18.189], [1.985, 9.811, 19.364], [7.276, 5.327, 19.992], [10.305, 2.235, 21.153], [5.302, 5.749, 23.679], [8.806, 6.797, 20.807], [5.57, 2.373, 21.773], [3.035, 7.983, 18.895], [3.614, 9.34, 23.637], [7.164, 10.153, 20.184], [10.378, 5.814, 21.834], [7.64, 7.527, 22.463], [0.873, 8.347, 20.377], [4.81, 0.259, 12.275], [5.883, 6.51, 16.161], [6.686, 4.75, 24.653], [3.194, 4.849, 19.691], [0.406, 7.45, 22.933], [5.534, 9.791, 23.619], [4.822, 7.869, 19.935], [6.279, 1.107, 19.057], [7.448, 2.615, 22.719], [6.434, 5.861, 21.853], [6.411, 8.431, 21.117], [3.843, 7.306, 21.536], [2.026, 2.412, 22.554], [1.58, 1.987, 15.721], [2.778, 0.484, 22.381], [6.1, 7.819, 23.789], [1.252, 3.242, 20.214], [9.947, 7.782, 19.052], [6.542, 3.475, 20.336], [6.419, 0.204, 22.002], [4.66, 4.036, 22.656], [8.474, 6.456, 18.348], [3.547, 6.48, 24.181], [2.821, 3.944, 21.638], [3.603, 6.112, 16.925], [0.378, 0.944, 16.939], [8.582, 9.206, 23.08], [9.926, 0.74, 22.524], [1.683, 8.91, 15.843], [8.939, 2.336, 24.758], [9.007, 4.063, 19.69], [1.875, 5.575, 22.146], [4.494, 1.226, 23.205], [10.044, 4.689, 17.996], [8.647, 1.404, 20.235], [8.216, 0.864, 23.639], [0.486, 6.781, 17.488], [10.272, 9.359, 21.853], [8.34, 3.991, 23.854], [3.902, 2.405, 20.532], [0.997, 0.515, 20.676], [5.634, 6.189, 19.067], [2.497, 7.608, 22.937], [1.493, 9.539, 22.685], [2.726, 2.892, 18.826], [7.905, 0.918, 15.015], [9.826, 4.836, 13.61], [0.219, 9.636, 18.076], [10.334, 7.829, 15.489], [8.737, 7.426, 13.539], [1.286, 1.107, 13.722], [6.167, 9.092, 18.763], [5.792, 10.446, 17.108], [3.218, 10.058, 14.174], [1.521, 4.273, 17.683], [3.52, 5.402, 12.13], [0.428, 5.908, 19.706], [7.744, 7.778, 16.876], [7.539, 1.402, 16.871], [3.179, 3.512, 15.253], [3.792, 7.481, 14.676], [5.638, 3.658, 15.594], [9.041, 0.569, 11.066], [1.117, 10.138, 12.155]]}, "structure_after_r2SCAN": {"cell_angstrom": [10.5, 10.5, 30.0], "elements": "Si O O Si Si Si Si O O Si Si O Si O O O O O O Si O O Si O O O O Si O Si O Si O O O O O O Si O O O Si O Si O Si Si O Si O Si Si O O Si O O O O O O O Si O Si O O O O O O O O O O Hf O O O O O O Hf Hf O Hf Hf Hf Hf O Hf O O Hf Hf Hf O O O O O O Hf Hf O O O O O O O Hf O O Hf O O O O O Hf O Hf O O O O O O O Hf O Hf O Hf Hf O O O Hf O Hf Hf O O Hg Hg Lu O Lu O O Lu O Hg O Lu O O Hg O", "tags": "111001111100101010001101100110101000101010111000011100101001101101110101111211211211111112111211211121221121112122111221211122121221121121112211111111111111111111", "positions_angstrom": [[0.592, 4.222, 12.895], [5.3, 6.06, 11.468], [7.878, 6.91, 11.981], [3.596, 3.694, 6.581], [5.059, 10.08, 8.401], [5.889, 4.241, 14.111], [8.71, 4.341, 14.67], [0.374, 2.66, 12.587], [6.093, 3.199, 12.877], [4.292, 7.106, 16.154], [6.963, 6.134, 8.169], [6.933, 4.547, 8.459], [1.711, 8.655, 11.841], [4.485, 0.013, 5.191], [4.475, 4.943, 13.898], [4.47, 0.942, 7.705], [5.726, 0.415, 14.751], [0.477, 1.61, 7.848], [4.698, 9.013, 7.253], [1.615, 8.083, 7.04], [1.024, 7.709, 10.726], [10.301, 5.934, 9.289], [4.222, 6.594, 6.534], [9.236, 4.69, 16.133], [8.037, 3.523, 10.846], [10.227, 4.294, 7.19], [6.672, 10.283, 8.568], [4.614, 9.401, 11.297], [1.572, 7.898, 13.28], [5.058, 1.201, 6.188], [7.651, 1.244, 12.402], [3.952, 9.093, 5.79], [10.096, 10.281, 9.654], [4.401, 7.62, 5.254], [2.312, 8.982, 5.831], [0.42, 6.954, 6.968], [2.568, 5.815, 9.764], [8.428, 6.353, 7.466], [2.986, 4.179, 9.426], [5.656, 6.439, 7.277], [5.983, 8.587, 11.392], [4.059, 3.789, 8.129], [4.412, 0.513, 13.786], [1.919, 4.431, 13.794], [7.225, 3.26, 9.405], [4.502, 2.638, 5.737], [7.608, 0.792, 7.669], [0.862, 3.185, 7.665], [8.03, 2.126, 8.54], [6.488, 7.039, 11.105], [3.499, 1.839, 13.897], [1.028, 6.146, 10.298], [9.959, 5.845, 7.707], [2.048, 3.235, 6.565], [3.343, 8.455, 11.652], [10.395, 0.1, 8.102], [6.895, 6.993, 9.523], [1.39, 3.783, 9.092], [3.802, 5.15, 5.933], [4.322, 9.832, 9.775], [0.959, 5.226, 11.632], [8.996, 0.065, 7.24], [8.394, 2.768, 14.588], [2.463, 8.511, 14.504], [0.916, 9.347, 7.841], [6.943, 2.57, 11.694], [6.096, 2.382, 10.271], [7.482, 8.985, 15.496], [6.688, 1.162, 6.353], [3.509, 3.704, 10.836], [2.917, 7.122, 7.449], [7.292, 5.091, 14.273], [4.009, 3.054, 17.364], [3.575, 9.571, 20.538], [8.947, 8.921, 20.09], [6.733, -0.23, 24.724], [5.356, 4.567, 17.267], [9.8, 0.311, 14.97], [8.663, 5.547, 23.084], [7.046, 3.888, 17.908], [4.434, 8.595, 16.714], [9.927, 3.506, 22.343], [9.792, 2.179, 17.669], [7.738, 2.104, 18.634], [2.159, 5.777, 18.478], [2.079, 0.694, 18.062], [1.943, 9.473, 19.264], [7.189, 4.955, 19.94], [10.304, 1.848, 21.099], [5.26, 5.347, 23.594], [8.802, 6.451, 20.752], [5.536, 1.978, 21.703], [2.969, 7.638, 18.777], [3.573, 8.938, 23.552], [7.177, 9.794, 20.089], [10.322, 5.414, 21.77], [7.599, 7.125, 22.378], [0.855, 7.987, 20.277], [4.764, 0.212, 12.226], [5.724, 6.308, 16.099], [6.645, 4.348, 24.568], [3.153, 4.482, 19.623], [0.365, 7.048, 22.848], [5.493, 9.389, 23.534], [4.723, 7.611, 19.901], [6.247, 0.724, 18.953], [7.407, 2.213, 22.634], [6.395, 5.474, 21.78], [6.39, 8.055, 20.994], [3.793, 6.893, 21.422], [1.985, 2.01, 22.469], [1.49, 1.842, 15.624], [2.737, 0.082, 22.296], [6.058, 7.417, 23.704], [1.204, 2.871, 20.116], [9.896, 7.406, 19.016], [6.486, 3.094, 20.257], [6.378, -0.198, 21.917], [4.619, 3.634, 22.571], [8.413, 6.104, 18.37], [3.506, 6.078, 24.096], [2.793, 3.554, 21.565], [3.488, 5.787, 16.841], [0.369, 0.725, 16.751], [8.542, 8.804, 22.995], [9.886, 0.338, 22.439], [1.417, 9.065, 15.577], [8.898, 1.934, 24.673], [8.936, 3.718, 19.606], [1.834, 5.173, 22.061], [4.453, 0.824, 23.12], [10.004, 4.304, 17.92], [8.626, 1.043, 20.13], [8.175, 0.463, 23.554], [0.42, 6.527, 17.387], [10.234, 8.932, 21.808], [8.299, 3.59, 23.769], [3.849, 2.001, 20.449], [1.063, 0.158, 20.621], [5.563, 5.883, 19.01], [2.456, 7.206, 22.852], [1.452, 9.137, 22.6], [2.703, 2.537, 18.757], [7.892, 0.926, 14.84], [9.765, 4.86, 13.587], [0.14, 9.323, 17.987], [10.244, 7.619, 15.698], [7.834, 7.812, 13.785], [1.297, 1.118, 13.564], [6.352, 8.704, 18.578], [5.892, 10.09, 17.014], [3.33, 9.832, 14.147], [1.498, 3.966, 17.581], [3.455, 5.354, 12.122], [0.375, 5.539, 19.58], [7.591, 7.34, 16.945], [7.54, 1.038, 16.751], [3.066, 3.458, 15.299], [3.474, 7.297, 14.776], [5.572, 3.499, 15.516], [8.984, 0.601, 10.994], [1.235, 10.138, 12.058]]}, "run_times": ["melt and quench of 2 cells with the learned potential PET-MAD, 64 runs (162 atoms): 2,402 to 5,779 s each on 4 vCPUs (AMD EPYC, Intel Xeon).", "r²SCAN relaxation, 122 runs (162 atoms): 155 to 1,559 s each on 16 vCPUs (AMD EPYC, Intel Xeon).", "HSE06 single point, 3 runs (162 atoms): 502 to 911 s each on 16 vCPUs (AMD EPYC, Intel Xeon)."]}